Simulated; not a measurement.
{"material": "amorphous SiO₂/largely crystalline HfO₂ with an oxide layer of 75% Ga and 25% Y", "family": "dipole layers between amorphous silica and largely crystalline hafnia", "design": {"dopant": "Ga", "codopant": "Y", "share": 25}, "added_cations_1e14_per_cm2": {"Ga": 5.44, "Y": 1.81}, "method": "Learned potentials made this structure. NEP89 quenched the two films, and PET-MAD relaxed them, and then, with every mass set to 25 u, melted the middle of the stack at 5000 K, held it at 3200 K for 4.5 ps, cooled it to 1400 K in 9 ps and then to 100 K, and relaxed it. r²SCAN at 500 eV (PAW, Γ point, dipole correction) then relaxed it for up to 12 steps, towards 0.12 eV/Å. Atoms tagged 0 stayed where the potentials put them, and those tagged 2 moved as one body. The undoped stacks' and crystalline oxides' values were calculated beforehand in the DFT code, with the same PAW files. A threshold shift is the vacuum step of a blank, which is the same stack with a layer of HfO₂, less this stack's.", "check_against_measurements": "This method missed its check: for six elements, differences between mean shifts were 0.32 V off, where 0.25 was allowed and predicting no change gives 0.44. That supports a large change's direction, and not its size. The other quantities are unchecked. No measured shift was compared for Ga. Measured with Y alone, in other stacks: −0.14 V for 0.1 nm of its oxide, and −0.22 V for 0.7 nm (Zheng et al., IEEE Transactions on Electron Devices, 2022).", "limits": "There is no silicon channel, gate metal or fixed charge, and the layer was put at the interface by hand. The potentials have no explicit long-range electrostatics. PET-MAD's energies favour large dipoles more than r²SCAN's do, so it probably exaggerates differences between layers. The slab's free faces can set its gap. The melt's height is fixed by an assumed volume for each oxide, which the added thickness mostly repeats.", "note": "This is one small glass. Its step scatters from glass to glass by 0.6 to 1.2 V, depending on the layer, so only the mean of many is a prediction. A state's shares are as the DFT code divides it among the atoms, and another division would give other shares.", "zero_of_the_shifts": "The blank only adds HfO₂ to HfO₂, which should shift nothing, yet its vacuum step lies 0.26 ± 0.05 V from that of the stack with no layer, for an unknown cause. So the zero of these shifts is unsure by about that much, and those from the blank were mostly more negative than the measured ones. This layer's mean shift is negative from the blank and positive from the stack with no layer, so the calculation doesn't show which way it moves a threshold.", "threshold_shift_of_all_cells_V": {"mean": -0.03, "standard_error": 0.063, "cells": 128, "mean_from_the_stack_with_no_layer": 0.234}, "r2SCAN": {"vacuum_step_hafnia_less_silica_eV": -1.98, "slab_gap_eV": 4.069, "highest_filled_state_shares": {"O": 0.95, "Si": 0.03, "Hf": 0.0, "Ga": 0.02, "Y": 0.0}, "lowest_empty_state_shares": {"O": 0.48, "Si": 0.01, "Hf": 0.38, "Ga": 0.11, "Y": 0.02}, "threshold_shift_V": 0.084, "largest_force_left_eV_per_angstrom": 0.118, "dopants": {"Ga": {"effective_coordination_number": 3.99, "oxygen_bond_angstrom": 1.857, "share_of_its_oxygens_on_Si": 0.45, "share_of_its_oxygens_on_Hf": 0.55}, "Y": {"effective_coordination_number": 5.26, "oxygen_bond_angstrom": 2.26, "share_of_its_oxygens_on_Si": 0.56, "share_of_its_oxygens_on_Hf": 0.22}}, "Si_O_Si_bridges": 40, "oxygens_on_one_Si": 16, "O_O_bonds": 0}, "structure_from_the_learned_potentials": {"cell_angstrom": [10.5, 10.5, 29.0], "elements": "O O O O Si Si O Si Si Si Si O O Si O O O O Si O O O Si O O O Si Si O Si Si Si Si O O O O Si O O O Si O Si O O O O Si O O O O O O Si Si O Si O O O O O Si O O O O Si O O Hf O O O O O O O O O O O O O O Hf O Hf O Hf O O Hf O O O O O Hf Hf O Hf O O O O O Hf O Hf Hf Hf O Hf O Hf O Hf O O O O O O Hf Hf Hf O Hf O O O Hf Hf Hf O O O O Hf Hf O Ga O O Ga O Ga Ga O O Y Ga O O O O O O Ga O Y", "tags": "11100110101111110100100100100100010101110111101110000011010011101010010111211112112221122211221212112121222222211222121212121112221211212112111211111111111111111111", "positions_angstrom": [[2.133, 4.011, 11.152], [3.242, 2.43, 19.956], [5.704, 2.664, 14.379], [1.158, 9.436, 7.454], [10.282, 9.322, 8.26], [7.487, 6.209, 12.601], [1.821, 0.164, 13.71], [3.871, 9.848, 6.768], [2.274, 2.405, 11.477], [7.702, 5.45, 6.719], [3.346, 0.459, 9.582], [7.049, 5.12, 13.705], [0.868, 6.257, 10.788], [0.061, 6.57, 12.189], [2.517, 0.287, 17.917], [10.194, 1.348, 14.621], [6.388, 6.367, 6.52], [10.103, 0.215, 12.186], [8.786, 3.986, 9.112], [4.925, 8.612, 6.598], [10.308, 4.276, 9.557], [4.45, 1.598, 9.089], [5.206, 7.167, 7.281], [8.322, 9.21, 11.121], [5.641, 7.363, 8.846], [8.546, 9.056, 5.68], [3.658, 0.356, 16.686], [4.771, 2.083, 7.576], [7.656, 3.997, 5.985], [1.224, 4.855, 10.078], [1.164, 9.407, 5.842], [3.706, 4.853, 8.176], [9.131, 0.048, 6.083], [4.835, 4.983, 9.387], [3.899, 6.18, 7.24], [7.93, 3.469, 10.35], [9.299, 10.493, 7.712], [0.516, 0.977, 13.284], [7.04, 1.018, 11.038], [7.054, 10.186, 13.332], [9.624, 7.906, 7.799], [9.906, 9.388, 11.32], [8.289, 3.119, 15.847], [7.303, 2.548, 11.502], [5.813, 9.122, 11.282], [0.422, 7.996, 5.434], [2.17, 1.562, 10.075], [4.093, 6.878, 11.079], [5.357, 6.359, 10.14], [3.931, 3.467, 7.344], [6.352, 2.299, 7.444], [4.395, 0.877, 6.533], [0.125, 0.099, 5.376], [2.744, 9.601, 5.583], [1.035, 2.276, 12.494], [7.26, 8.94, 14.346], [9.46, 7.758, 6.164], [0.028, 8.197, 12.219], [7.792, 2.586, 6.79], [8.871, 6.288, 5.943], [6.58, 6.186, 11.22], [8.236, 2.566, 12.816], [9.036, 6.016, 12.134], [8.246, 1.367, 5.801], [7.037, 10.03, 11.679], [8.867, 2.793, 8.001], [3.67, 2.054, 12.264], [2.251, 5.004, 8.875], [7.91, 5.144, 8.325], [4.782, 2.976, 13.016], [3.472, 9.816, 8.356], [0.062, 9.422, 9.836], [9.185, 0.783, 16.17], [3.452, 8.233, 13.286], [1.394, 9.441, 23.621], [8.184, 7.774, 17.898], [2.918, 7.684, 18.071], [1.014, 8.16, 15.232], [4.947, 10.488, 17.65], [6.636, 5.942, 23.624], [3.118, 9.389, 19.986], [5.65, 9.349, 19.724], [1.708, 7.69, 21.804], [9.451, 9.446, 23.571], [9.448, 5.95, 23.578], [10.132, 9.972, 17.283], [8.296, 2.423, 19.925], [5.489, 0.693, 23.192], [4.238, 4.2, 21.611], [8.081, 5.946, 22.102], [6.196, 8.768, 15.562], [4.386, 7.654, 19.527], [4.238, 0.693, 21.606], [6.964, 4.195, 21.808], [7.03, 6.0, 18.336], [6.963, 0.694, 21.808], [3.062, 5.911, 19.972], [4.194, 5.953, 23.569], [8.201, 6.226, 19.964], [8.421, 4.426, 18.167], [5.492, 4.194, 23.196], [4.193, 0.676, 19.505], [6.962, 7.694, 21.81], [4.43, 4.05, 19.407], [1.712, 0.693, 21.804], [9.491, 0.694, 21.618], [9.45, 2.444, 23.573], [6.637, 9.444, 23.624], [1.709, 4.197, 21.798], [2.826, 9.442, 22.088], [4.195, 9.445, 23.561], [9.876, 0.721, 19.471], [9.591, 7.756, 19.525], [0.246, 0.692, 23.199], [9.49, 4.197, 21.619], [5.488, 7.694, 23.196], [5.977, 4.238, 17.587], [0.246, 4.193, 23.199], [7.367, 0.678, 17.269], [0.244, 7.691, 23.202], [0.34, 5.81, 19.791], [1.393, 5.939, 23.622], [8.332, 9.567, 19.739], [1.393, 2.446, 23.615], [5.594, 7.578, 17.742], [0.425, 9.448, 19.742], [7.335, 2.601, 18.094], [2.829, 5.944, 22.091], [8.078, 9.444, 22.1], [4.196, 2.445, 23.56], [9.994, 3.925, 19.531], [6.637, 2.444, 23.62], [5.633, 2.246, 19.184], [0.435, 7.529, 17.938], [8.081, 2.444, 22.098], [9.896, 7.982, 16.196], [2.828, 2.446, 22.086], [0.488, 2.297, 19.908], [5.568, 5.859, 19.665], [9.491, 7.691, 21.618], [0.469, 4.438, 17.592], [1.773, 5.889, 18.351], [6.792, 9.388, 18.113], [4.238, 7.693, 21.608], [2.27, 9.106, 14.368], [0.98, 5.991, 13.353], [9.201, 6.143, 15.906], [7.445, 3.409, 14.185], [8.623, 9.331, 15.22], [1.781, 9.16, 18.514], [4.641, 7.846, 15.99], [3.518, 9.464, 15.793], [9.472, 1.969, 17.816], [3.07, 6.061, 13.104], [4.122, 8.691, 11.622], [3.896, 4.172, 13.669], [3.256, 10.034, 10.873], [3.269, 4.506, 17.839], [7.384, 7.623, 13.429], [5.867, 3.257, 11.854], [4.015, 6.279, 15.378], [9.463, 4.474, 16.501], [3.712, 1.833, 16.125], [4.337, 3.966, 15.889]]}, "structure_after_r2SCAN": {"cell_angstrom": [10.5, 10.5, 29.0], "elements": "O O O O Si Si O Si Si Si Si O O Si O O O O Si O O O Si O O O Si Si O Si Si Si Si O O O O Si O O O Si O Si O O O O Si O O O O O O Si Si O Si O O O O O Si O O O O Si O O Hf O O O O O O O O O O O O O O Hf O Hf O Hf O O Hf O O O O O Hf Hf O Hf O O O O O Hf O Hf Hf Hf O Hf O Hf O Hf O O O O O O Hf Hf Hf O Hf O O O Hf Hf Hf O O O O Hf Hf O Ga O O Ga O Ga Ga O O Y Ga O O O O O O Ga O Y", "tags": "11100110101111110100100100100100010101110111101110000011010011101010010111211112112221122211221212112121222222211222121212121112221211212112111211111111111111111111", "positions_angstrom": [[2.089, 4.008, 11.132], [2.898, 2.331, 19.666], [5.517, 2.566, 14.224], [1.158, 9.436, 7.454], [10.282, 9.322, 8.26], [7.409, 6.164, 12.548], [1.685, 0.169, 13.52], [3.871, 9.848, 6.768], [2.151, 2.376, 11.349], [7.702, 5.45, 6.719], [3.296, 0.487, 9.53], [6.964, 5.048, 13.614], [0.88, 6.264, 10.813], [-0.027, 6.547, 12.173], [2.24, 0.193, 17.623], [10.134, 1.397, 14.542], [6.388, 6.367, 6.52], [9.866, 0.169, 12.181], [8.786, 3.986, 9.112], [4.925, 8.612, 6.598], [10.294, 4.301, 9.562], [4.45, 1.598, 9.089], [5.206, 7.167, 7.281], [8.203, 9.102, 11.04], [5.641, 7.363, 8.846], [8.546, 9.056, 5.68], [3.385, 0.298, 16.401], [4.771, 2.083, 7.576], [7.656, 3.997, 5.985], [1.208, 4.874, 10.057], [1.164, 9.407, 5.842], [3.706, 4.853, 8.176], [9.131, 0.048, 6.083], [4.843, 4.952, 9.365], [3.899, 6.18, 7.24], [7.919, 3.456, 10.335], [9.299, 10.493, 7.712], [0.363, 0.983, 13.162], [7.001, 0.941, 10.832], [6.795, 10.134, 13.137], [9.624, 7.906, 7.799], [9.773, 9.35, 11.28], [8.06, 3.0, 15.67], [7.224, 2.451, 11.368], [5.662, 9.093, 11.053], [0.422, 7.996, 5.434], [2.088, 1.599, 9.911], [4.008, 6.853, 10.953], [5.32, 6.346, 10.094], [3.931, 3.467, 7.344], [6.352, 2.299, 7.444], [4.395, 0.877, 6.533], [0.125, 0.099, 5.376], [2.744, 9.601, 5.583], [0.85, 2.242, 12.284], [7.04, 8.941, 14.192], [9.46, 7.758, 6.164], [-0.082, 8.174, 12.193], [7.792, 2.586, 6.79], [8.871, 6.288, 5.943], [6.509, 6.154, 11.185], [8.085, 2.416, 12.727], [8.956, 5.994, 12.07], [8.246, 1.367, 5.801], [6.899, 9.962, 11.488], [8.867, 2.793, 8.001], [3.519, 1.973, 12.144], [2.251, 5.004, 8.875], [7.91, 5.144, 8.325], [4.655, 2.892, 12.84], [3.472, 9.816, 8.356], [0.016, 9.419, 9.846], [8.99, 0.783, 15.979], [3.241, 8.18, 13.084], [1.023, 9.328, 23.334], [7.886, 7.672, 17.583], [2.586, 7.6, 17.784], [0.739, 8.235, 15.052], [4.68, 10.463, 17.367], [6.266, 5.83, 23.337], [2.776, 9.3, 19.7], [5.313, 9.245, 19.416], [1.338, 7.578, 21.517], [9.081, 9.333, 23.284], [9.077, 5.837, 23.292], [9.893, 9.961, 17.135], [7.944, 2.348, 19.665], [5.118, 0.58, 22.905], [3.868, 4.087, 21.324], [7.71, 5.833, 21.815], [5.966, 8.761, 15.401], [4.043, 7.567, 19.24], [3.868, 0.58, 21.319], [6.593, 4.082, 21.521], [6.685, 5.912, 18.066], [6.592, 0.581, 21.521], [2.696, 5.814, 19.695], [3.824, 5.84, 23.282], [7.815, 6.156, 19.69], [8.11, 4.368, 17.9], [5.122, 4.082, 22.909], [3.862, 0.589, 19.216], [6.592, 7.582, 21.523], [4.086, 3.953, 19.128], [1.341, 0.58, 21.517], [9.12, 0.581, 21.331], [9.08, 2.331, 23.286], [6.267, 9.332, 23.337], [1.338, 4.084, 21.511], [2.456, 9.329, 21.801], [3.825, 9.332, 23.274], [9.558, 0.563, 19.217], [9.257, 7.624, 19.253], [-0.125, 0.58, 22.912], [9.119, 4.084, 21.332], [5.117, 7.581, 22.909], [5.668, 4.15, 17.311], [-0.124, 4.08, 22.912], [7.133, 0.611, 17.046], [-0.127, 7.578, 22.915], [-0.032, 5.702, 19.498], [1.022, 5.826, 23.335], [8.002, 9.451, 19.467], [1.022, 2.333, 23.328], [5.275, 7.491, 17.473], [0.115, 9.309, 19.518], [7.019, 2.522, 17.839], [2.458, 5.831, 21.804], [7.708, 9.332, 21.813], [3.825, 2.332, 23.273], [9.684, 3.749, 19.249], [6.266, 2.331, 23.333], [5.293, 2.174, 18.911], [0.118, 7.443, 17.679], [7.71, 2.331, 21.811], [9.616, 7.922, 15.957], [2.457, 2.333, 21.799], [0.161, 2.144, 19.723], [5.207, 5.76, 19.38], [9.12, 7.578, 21.331], [0.196, 4.292, 17.348], [1.435, 5.799, 18.086], [6.482, 9.31, 17.809], [3.867, 7.58, 21.321], [2.023, 9.054, 14.111], [0.862, 5.956, 13.348], [9.079, 6.058, 15.606], [7.238, 3.304, 14.025], [8.393, 9.372, 15.04], [1.437, 9.09, 18.216], [4.379, 7.797, 15.726], [3.29, 9.399, 15.526], [9.206, 1.943, 17.644], [2.927, 5.993, 12.872], [3.974, 8.673, 11.453], [3.81, 4.138, 13.432], [3.119, 10.083, 10.83], [2.959, 4.448, 17.556], [7.256, 7.572, 13.376], [5.766, 3.13, 11.694], [3.804, 6.22, 15.111], [9.199, 4.402, 16.272], [3.411, 1.779, 15.857], [4.054, 3.902, 15.649]]}, "run_times": ["melt and quench of 2 cells with the learned potential PET-MAD, 64 runs (164 atoms): 2,656 to 9,174 s each on 4 vCPUs (AMD EPYC, Intel Xeon).", "r²SCAN relaxation, 128 runs (164 atoms): 116 to 869 s each on 16 vCPUs (AMD EPYC, Intel Xeon).", "HSE06 single point, 4 runs (164 atoms): 796 to 1,583 s each on 16 vCPUs (Intel Xeon)."]}